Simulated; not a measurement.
{"formula": "Ag2GeSe2S", "space_group": "Cmc2_1", "property": "Seebeck coefficient against doping and temperature", "of": {"carriers": "holes"}, "method": {"name": "Boltzmann equation at a constant relaxation time, on HSE06's bands with spin–orbit coupling, as our own script fitted them to its levels and r²SCAN's", "program": "The DFT code and BoltzTraP2 26.3.1", "known_error": "In our tests on 16 doped crystals with gaps under 1 eV in r²SCAN, it missed 66 measured coefficients by 20 μV/K in the median, and nine in ten by under 70."}, "notes": ["BoltzTraP2 interpolated the bands from 198 k-points that symmetry leaves distinct, and misses further points near the edges by about 2 meV.", "Each mass is that of one parabolic band with as many holes and the same conductivity or Seebeck coefficient.", "The values without an axis are for grains of all orientations side by side.", "While one sign of carrier conducts, the coefficient depends on how the relaxation time changes with energy, and not on its length. The second set of values has scattering in proportion to the density of states, which in doped crystals missed measurements by more, nearly always falling short, and sometimes had the wrong sign.", "Doping only moves the Fermi level in the static crystal's bands, which is crude at 10²¹ per cm³. Phonon drag and polarons are left out, and whether the crystal can be so doped or so heated isn't calculated.", "The remaining notes are on the crystal's structure and ground state.", "r²SCAN+rVV10 puts Cu's and Ag's filled d levels too high, so such a compound's gap is typically 0.6 to 1.1 eV too narrow, and can close."], "caution": "Some of these results are doubtful; see the notes after them.", "values": {"net_doping_per_cm3": [1e+18, 1e+19, 1e+20, 1e+21], "seebeck_coefficient_microvolt_per_K": {"300 K": [517, 320, 138, 48], "600 K": [607, 410, 220, 99], "900 K": [652, 479, 287, 138]}, "seebeck_coefficient_with_scattering_by_density_of_states_microvolt_per_K": {"300 K": [474, 279, 105, -13], "600 K": [553, 356, 164, 7], "900 K": [258, 398, 208, 38]}, "seebeck_coefficient_by_axis_microvolt_per_K": {"a": {"300 K": [510, 314, 130, 31], "600 K": [592, 395, 203, 76], "900 K": [641, 455, 263, 115]}, "b": {"300 K": [544, 346, 161, 53], "600 K": [637, 439, 246, 101], "900 K": [666, 499, 305, 138]}, "c": {"300 K": [516, 319, 138, 69], "600 K": [619, 422, 235, 131], "900 K": [662, 507, 317, 168]}}, "conductivity_over_relaxation_time_1e18_per_ohm_m_s": {"300 K": [0.028, 0.28, 2.8, 22], "600 K": [0.026, 0.26, 2.6, 21], "900 K": [0.024, 0.23, 2.3, 19]}, "conductivity_over_relaxation_time_by_axis_1e18_per_ohm_m_s": {"a": {"300 K": [0.051, 0.51, 4.9, 28], "600 K": [0.045, 0.44, 4.2, 27], "900 K": [0.037, 0.36, 3.5, 24]}, "b": {"300 K": [0.013, 0.13, 1.5, 18], "600 K": [0.015, 0.16, 1.6, 16], "900 K": [0.016, 0.16, 1.6, 14]}, "c": {"300 K": [0.02, 0.2, 1.9, 18], "600 K": [0.019, 0.19, 1.9, 19], "900 K": [0.019, 0.19, 1.8, 18]}}, "undoped_seebeck_coefficient_microvolt_per_K": {"600 K": -646, "900 K": -431}, "undoped_seebeck_coefficient_with_scattering_by_density_of_states_microvolt_per_K": {"600 K": -879, "900 K": -584}, "undoped_seebeck_coefficient_by_axis_microvolt_per_K": {"a": {"600 K": -369, "900 K": -258}, "b": {"600 K": -734, "900 K": -474}, "c": {"600 K": -784, "900 K": -520}}, "undoped_conductivity_over_relaxation_time_1e18_per_ohm_m_s": {"600 K": 0.00015, "900 K": 0.0083}, "undoped_conductivity_over_relaxation_time_by_axis_1e18_per_ohm_m_s": {"a": {"600 K": 0.00014, "900 K": 0.0072}, "b": {"600 K": 0.00013, "900 K": 0.0069}, "c": {"600 K": 0.0002, "900 K": 0.011}}, "undoped_carriers_of_each_sign_per_cm3": {"600 K": 830000000000000.0, "900 K": 5.1e+16}, "fermi_level_below_the_valence_band_top_eV": {"300 K": [-0.09, -0.03, 0.05, 0.27], "600 K": [-0.24, -0.12, 0.02, 0.24], "900 K": [-0.41, -0.23, -0.04, 0.2]}, "conductivity_mass_in_electron_masses": {"300 K": [1.0, 1.0, 1.0, 1.3], "600 K": [1.1, 1.1, 1.1, 1.4], "900 K": [1.2, 1.2, 1.2, 1.5]}, "seebeck_mass_in_electron_masses": {"300 K": [1.2, 1.2, 1.2, 1.6], "600 K": [1.2, 1.2, 1.2, 1.8], "900 K": [1.4, 1.4, 1.4, 1.8]}, "highest_power_factor_over_relaxation_time_1e10_W_per_m_K2_s": {"300 K": 5.2, "600 K": 20, "900 K": 36}, "doping_at_that_power_factor_per_cm3": {"300 K": 9e+19, "600 K": 1e+21, "900 K": 1e+21}, "seebeck_coefficient_at_that_power_factor_microvolt_per_K": {"300 K": 146, "600 K": 99, "900 K": 138}, "with_a_coefficient_of_at_least_100_microvolt_per_K": {"highest_power_factor_over_relaxation_time_1e10_W_per_m_K2_s": {"600 K": 20}, "doping_at_that_power_factor_per_cm3": {"600 K": 1e+21}, "seebeck_coefficient_at_that_power_factor_microvolt_per_K": {"600 K": 100}}, "gap_of_these_bands_eV": 1.05}, "structure": {"cell": {"a": 12.096, "b": 7.22, "c": 6.564}, "sites": [["Ag", "8b", 0.1376, 0.1498, 0], ["Ge", "4a", 0, 0.3439, 0.475], ["Se", "8b", 0.1633, 0.1955, 0.3924], ["S", "4a", 0, 0.3657, 0.8344]], "relaxed_in": "r²SCAN+rVV10", "starting_structure": "a calculated one from the Alexandria database"}, "ground_state": {"method": "r²SCAN+rVV10", "program": "dft", "energy_above_hull_meV_per_atom": 31, "magnetic_order": "none"}, "notes_on_the_results": {"notes": ["The bands are r²SCAN's, corrected by a fit to HSE06's own levels at 38 k-points. Near the edges the fit misses a point that is left out of it by about 4 meV, on average.", "The bands have a gap of 1.05 eV, against a gap of 0.48 eV in r²SCAN with spin–orbit coupling.", "Within 0.3 eV of their top, the valence bands have maxima at the zone-boundary point k = (1, 0, 0) (one valley). Here k is in the reciprocal axes of the conventional cell. Valleys with a barrier of under 15 meV between them count as one.", "The undoped crystal's own electrons and holes change the coefficient by 10 μV/K or more up to 10¹⁸ per cm³ at 900 K, and the second set's often at heavier doping and lower temperature too. Those values hang on the gap, and on giving electrons and holes the same relaxation time.", "The undoped values hang on the gap, and the coefficient above all on the assumption that electrons and holes have the same relaxation time. At 600 and 900 K they hold only for a perfect crystal, since a real one's defects can outnumber so few carriers. At 600 K the coefficient can be tens of μV/K off, since the sums count no state over 18 kT from the Fermi level. At 300 K the gap is too wide for the sums to give them.", "The highest power factor is sought among the dopings of 10¹⁷ to 10²¹ per cm³ that give the coefficient the carriers' own sign, and leave the Fermi level within 0.5 eV of the gap. At 600 and 900 K it is still rising at one of those limits. At 600 K its coefficient is under 100 μV/K in size, so the carriers' own conduction of heat would leave a poor thermoelectric."]}, "run_times": {"this_property": ["r²SCAN single point, 2 runs (12 atoms): 14 s (36 k-points) and 29 s (120 k-points) on 4 vCPUs (AMD EPYC).", "r²SCAN single point with band energies (12 atoms, 96 k-points, bands at 93 k-points): 29 s on 16 vCPUs (AMD EPYC).", "r²SCAN single point with band energies (12 atoms, 96 k-points, bands at 8 k-points): 24 s on 4 vCPUs (AMD EPYC).", "r²SCAN+SOC single point with band energies, 9 runs (12 atoms, 72 k-points): from 26 s (bands at 4 k-points) to 62 s (bands at 52 k-points) on 16 vCPUs (AMD EPYC), summing to 6.3 min.", "Gaussian-process model of a hybrid's correction to the bands, 3 runs: 1 to 2 s each on 4 vCPUs (Intel Xeon), summing to 5 s.", "HSE06+SOC single point with band energies, 5 runs (12 atoms, 3×3×3 k-mesh, bands at 6 k-points, light settings): 2.7 to 3.4 min each on 32 vCPUs, summing to 15 min.", "BoltzTraP2, band interpolation and Boltzmann transport (12 atoms, 14 bands, 198 irreducible k-points): 8 s on 4 vCPUs (Intel Xeon).", "BoltzTraP2, band interpolation and search for valleys (12 atoms, 14 bands, 198 irreducible k-points): 6 s on 4 vCPUs (Intel Xeon).", "Together these used 10 vCPU-hours."]}}